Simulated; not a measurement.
{"material": "P-1 HfZrO₄(110) on Fm-3m Ir(111)", "what": "A dielectric film's permittivity, and the inverse capacitance of its ideal interface, calculated in r²SCAN+rVV10", "check_against_measurements": "The interface capacitance from this method failed its check against measurements, so it is only an ideal, abrupt interface's and shouldn't be taken for a real device's. On six measured capacitors it did worse than guessing, being about 60 m²/F too low for two of amorphous Al₂O₃, for which sapphire stood in, and from 7 too low to 9 too high for the others. The permittivities were far better than guessing, but also missed the bars that were set beforehand: the static one through a few crystals with soft modes, and the electronic one narrowly.", "cell": {"method": "Both lattices are from r²SCAN+rVV10 in VASP, and the electrode is strained to fit the film. This is the pair's smallest fit, whose faces needn't be those that would grow. The learned potential PET-MAD, with D3's dispersion, relaxed 32 placings and chose the endings and how the two lie. r²SCAN+rVV10 in our DFT code then relaxed the stack to 0.01 eV/Å, within any symmetry that it nearly had, and with the electrode's last 3 Å held where that potential left it. The DFT runs have no spin. It wasn't searched for unstable modes, and nothing tests whether the two would react.", "film": {"bulk_lattice_lengths_A": [5.118, 5.194, 5.295], "atoms": 72, "thickness_between_outer_atoms_A": 20.2, "plane_at_the_interface_before_relaxing": "1 Hf and 1 Zr and 3 O"}, "electrode": {"bulk_lattice_lengths_A": [3.833, 3.833, 3.833], "atoms": 30, "thickness_between_outer_atoms_A": 8.9, "plane_at_the_interface_before_relaxing": "6 Ir", "strain_in_the_plane": "+4.7% and −4.1%"}, "shortest_distance_across": "2.10 Å, from the electrode's Ir to the film's O"}, "warnings": ["The film is one ordered cell that stands in for an alloy, and its face is named on that cell's axes."], "definitions": "The permittivity is along the film's normal. For a film of thickness t, 1/C per area is t/(ε ε₀) plus this one interface's inverse capacitance, and a capacitor's other interface adds its own. t counts from where the film would begin if all its atoms had the density of its middle, and each Å by which that plane is moved into the film adds 11.29/ε m²/F. A negative value only means that the film acts thinner than t. The added oxide thickness is the same quantity in Å of SiO₂. The electrode's imperfect screening is included. A small part of that, the Fermi level's rise within its bands, was worked out from its levels outside the program. Here t counts from 1.27 Å above the electrode's highest atom. Our DFT code's own output counts t from the input's dielectric_boundary, midway between the two sides, and lacks that small part, so it prints another value.", "with_relaxed_ions": {"method": "r²SCAN+rVV10, on 5×4 k-points with 0.15 eV of Gaussian smearing. A charged sheet over the film draws in 3×10¹² electrons per cm², and the values come from a straight line through the potential's change in the film. The ions relax in its field, at 0 K, with the film free along its normal and in shear but clamped in its plane. Constant forces cancel those that the first relaxation left.", "program": "Our DFT code (PAW, 500 eV)", "known_error": "The permittivity was a median of 4% from measurements at room temperature, on 39 crystals, but four of the five measured above 30 came out 18 to 110% too high. The inverse capacitance failed its check, and in trials on about 40 stacks a thicker film, a tighter relaxation or an electrode's finer k-mesh moved it by up to 0.8 m²/F, but for one that then fell into another structure.", "warnings": ["Some of these results are doubtful; see the notes after them."], "errors_from_the_lines_bend_and_any_leak_alone": {"permittivity": 0.3, "inverse_capacitance_m2_per_F": 0.1}, "static_permittivity": 19.8, "inverse_interface_capacitance_m2_per_F": 0.5, "added_oxide_thickness_A": 0.2, "notes_on_the_results": {"warnings": ["The gate stack's results may be inaccurate because the permittivity varies by 1.6% near the middle of the film. Use a thicker film of one material."]}}, "with_frozen_ions": {"method": "r²SCAN+rVV10, on 5×4 k-points with 0.15 eV of Gaussian smearing. A charged sheet over the film draws in 3×10¹² electrons per cm², and the values come from a straight line through the potential's change in the film. The ions are frozen.", "program": "Our DFT code (PAW, 500 eV)", "known_error": "The permittivity was 5% too high on average, against 36 measured crystals. This inverse capacitance wasn't compared with measurements. A k-mesh twice as fine moved it by up to 0.3 m²/F on ten electrodes. VASP repeated it within 0.5 on five of the six stacks that had a value in both codes.", "errors_from_the_lines_bend_and_any_leak_alone": {"permittivity": 0.01, "inverse_capacitance_m2_per_F": 0.07}, "electronic_permittivity": 4.84, "inverse_interface_capacitance_m2_per_F": -0.5, "added_oxide_thickness_A": -0.2}, "bulk_crystal": {"method": "The dielectric response of the film's bulk crystal in r²SCAN+rVV10, along the film's normal, at 0 K and in a fixed cell", "program": "our DFT code", "known_error": "Against measurements, the electronic value was 5% too high on average (41 crystals). The static one was a median of 5% off (43), but up to 60% too high where a mode is soft, and over three times too high in rutile.", "pressure_at_this_lattice_GPa": -0.1, "static_permittivity": 20.2, "electronic_permittivity": 4.84}, "structure": {"about": "As relaxed above. The first 72 atoms are the film's.", "cell_in_the_plane_A": [[5.295, 0.0], [0.821, 7.237]], "symbols": "O O O Zr Hf O O Hf Zr O O O O O O Zr Hf O O Hf Zr O O O O O O Zr Hf O O Hf Zr O O O O O O Zr Hf O O Hf Zr O O O O O O Zr Hf O O Hf Zr O O O O O O Zr Hf O O Hf Zr O O O Ir Ir Ir Ir Ir Ir Ir Ir Ir Ir Ir Ir Ir Ir Ir Ir Ir Ir Ir Ir Ir Ir Ir Ir Ir Ir Ir Ir Ir Ir", "positions_A": "2.61 0.37 37.13; 5.13 0.46 37.08; 2.33 3.35 36.99; 4.77 6.00 36.77; 3.85 2.08 36.61; 4.92 3.91 36.79; 1.13 5.71 35.63; 1.29 0.27 35.51; 1.29 3.67 35.37; 3.76 6.12 35.12; 5.31 1.97 35.04; 2.68 1.89 34.93; 2.47 4.10 33.58; 5.11 4.19 33.50; 2.12 7.07 33.44; 3.92 2.42 33.26; 3.82 5.82 33.08; 3.93 0.38 32.86; 0.37 2.15 32.09; 1.25 3.96 31.82; 0.38 0.14 31.64; 3.01 2.76 31.49; 5.26 5.61 31.38; 2.61 5.65 31.35; 1.65 0.60 29.95; 4.29 0.68 29.90; 1.23 3.50 29.81; 3.89 6.13 29.67; 2.99 2.31 29.48; 3.87 4.13 29.17; 5.67 5.87 28.50; 0.42 0.45 28.18; 5.65 3.87 27.99; 3.01 6.51 27.86; 4.42 2.09 27.77; 1.77 2.15 27.72; 1.64 4.34 26.33; 4.28 4.40 26.27; 0.39 -0.02 26.18; 3.06 2.62 26.05; 2.99 6.04 25.86; 3.03 0.63 25.53; 4.85 2.35 24.90; 5.70 4.18 24.56; 4.82 0.36 24.37; 2.19 3.01 24.23; 4.40 5.82 24.15; 1.76 5.88 24.09; 0.82 0.83 22.70; 3.46 0.90 22.65; 5.66 3.69 22.57; 3.05 6.35 22.42; 2.15 2.54 22.24; 3.00 4.37 21.90; 4.87 6.08 21.30; 4.88 0.68 20.95; 4.80 4.10 20.75; 2.21 6.76 20.58; 3.56 2.31 20.53; 0.93 2.39 20.46; 0.79 4.57 19.09; 3.45 4.66 19.05; 4.81 0.16 18.98; 2.23 2.88 18.79; 2.09 6.26 18.59; 2.10 0.89 18.21; 4.12 2.55 17.78; 4.86 4.39 17.33; 3.88 0.57 17.20; 1.56 3.55 16.94; 3.48 5.98 16.93; 0.75 6.17 16.88; 0.77 4.56 6.00; 5.92 6.15 8.16; 1.98 5.32 10.37; 0.67 4.50 12.60; 5.93 6.05 14.79; 4.91 2.15 6.00; 4.77 3.73 8.16; 0.80 2.91 10.33; 4.80 2.07 12.49; 4.66 3.61 14.70; 4.57 6.98 6.00; 3.61 1.32 8.16; 4.98 0.47 10.36; 4.53 6.86 12.60; 3.47 1.30 14.65; 3.42 4.56 6.00; 3.27 6.15 8.16; 4.63 5.31 10.36; 3.30 4.50 12.61; 3.26 6.05 14.81; 2.26 2.15 6.00; 2.12 3.73 8.16; 3.45 2.92 10.35; 2.12 2.14 12.53; 2.00 3.63 14.88; 1.93 6.98 6.00; 0.96 1.32 8.16; 2.33 0.49 10.37; 1.89 6.88 12.61; 0.83 1.29 14.68"}, "run_times": ["structure search with the learned potential PET-MAD and D3 (102 atoms): 134 s on 16 vCPUs (AMD EPYC).", "r²SCAN+rVV10 relaxation of the stack in our DFT code (102 atoms): 768 s on 16 vCPUs (AMD EPYC).", "r²SCAN+rVV10 gating of the stack with frozen ions in our DFT code (102 atoms): 732 s on 16 vCPUs (AMD EPYC).", "r²SCAN+rVV10 gating of the stack with relaxed ions in our DFT code (102 atoms): 1,986 s on 32 vCPUs (AMD EPYC).", "r²SCAN+rVV10 dielectric response of the bulk crystal in our DFT code (12 atoms): 99 s on 16 vCPUs (AMD EPYC)."]}